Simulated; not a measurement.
{"formula": "InPO4", "space_group": "C222_1", "property": "band gap", "method": {"name": "HSE06, without phonons or spin–orbit coupling, but for the values that name the coupling", "program": "dft", "known_error": "In our tests on crystals other than halides to which it gave 4 to 6 eV, HSE06 missed 14 measured band gaps by 0.4 eV on average, nearly always too narrow, and 28 edges of absorption by as much, either way."}, "notes": ["Coordinates of k are in the reciprocal axes of the conventional cell."], "caution": "The crystal's structure or ground state is in some doubt; see the notes after the results.", "structure": {"cell": {"a": 5.564, "b": 7.625, "c": 7.607}, "sites": [["In", "4b", 0, 0.1984, 0.25], ["P", "4a", 0.3915, 0, 0], ["O", "8c", -0.0474, 0.3337, 0.4826], ["O", "8c", 0.2386, 0.0064, 0.169]], "relaxed_in": "r²SCAN", "starting_structure": "a calculated one from the Alexandria database"}, "values": {"band_gap_eV": 4.78, "gap_type": "indirect", "valence_top_at": "zone-boundary point k = (0, 1, 0)", "conduction_bottom_at": "Γ", "least_direct_gap_eV": 5.19, "least_direct_gap_at": "Γ", "band_gap_with_spin_orbit_eV": 4.79}, "measured": ["Measured on InPO4 (orthorhombic, Cmcm): band gap 4.5 eV."], "ground_state": {"method": "r²SCAN", "program": "dft", "energy_above_hull_meV_per_atom": 113, "band_gap_eV": 3.59, "magnetic_order": "none"}, "notes_on_the_results": {"notes": ["The gap with spin–orbit coupling is HSE06's, plus the 0.01 eV that the coupling adds to the gap in r²SCAN on this structure.", "The remaining notes are on the crystal's structure and ground state.", "The crystal's relaxation moved far from the starting structure.", "The crystal lies 113 meV per atom above another structure of this formula, a measured one (COD 2310636) in space group Cmcm."]}, "run_times": {"this_property": ["HSE06 single point with band energies (12 atoms, 32 k-points, bands at 1 k-point): 20 s on 16 vCPUs (Intel Xeon).", "r²SCAN+SOC single point with band energies (12 atoms, 63 k-points, with a search for the band edges over many further k-points): 30 s on 16 vCPUs (Intel Xeon).", "Together these used 13 vCPU-minutes.", "Of these, the runs added for a study of the band edges with spin–orbit coupling (methods run: r²SCAN+SOC) used 8.0 vCPU-minutes.", "A calculation may also rest on runs that weren't added for it."]}}